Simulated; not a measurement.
{"formula": "Sr2Mn(PO4)(P2O7)", "space_group": "P2_1/c", "property": "magnetic ground state among collinear orders", "method": {"name": "r²SCAN+U (U = 1.7 eV on Mn)", "program": "dft", "known_error": "On oxides and halides with a U in our tests, it told rightly whether a magnet has a net moment or is an antiferromagnet in 158 of 184, missed measured ordered moments by 0.3 μB on average, and gave an order to 10 of 11 that really have none. Its competing phases and elements may have used one too. Put on one zero, their energies agreed within 0.13 meV per atom in nine of ten, but about one magnetic run in fifty ended in another state."}, "notes": ["The moments are spins alone, and a site's is that within a sphere whose radius is about 0.4 of its atom's shortest bond.", "A label such as O2 counts that element's sites, in the structure's order.", "In our tests on oxides, the gap in r²SCAN with a U missed measured ones by 0.5 eV on average, and was about as often too wide as too narrow."], "caution": "Some of these results are doubtful; see the notes after them.", "structure": {"cell": {"a": 6.668, "b": 6.849, "c": 19.124, "beta": 99.29}, "sites": [["Sr", "4e", 0.1615, 0.0402, 0.2685], ["Sr", "4e", 0.185, 0.1423, 0.5724], ["Mn", "4e", 0.4592, 0.6315, 0.6235], ["P", "4e", 0.0569, 0.1374, 0.908], ["P", "4e", 0.3212, 0.6898, 0.4566], ["P", "4e", 0.3236, 0.5406, 0.2288], ["O", "4e", 0.0056, 0.1867, 0.449], ["O", "4e", 0.1297, 0.5209, 0.6246], ["O", "4e", 0.1876, 0.5012, 0.4687], ["O", "4e", 0.191, 0.6928, 0.255], ["O", "4e", 0.191, 0.6616, 0.9142], ["O", "4e", 0.1942, 0.1366, 0.7025], ["O", "4e", 0.2033, 0.1799, 0.8566], ["O", "4e", 0.4113, 0.7401, 0.0317], ["O", "4e", 0.4233, 0.6119, 0.1638], ["O", "4e", 0.4896, 0.5158, 0.7156], ["O", "4e", 0.4982, 0.6198, 0.4194]], "relaxed_in": "r²SCAN+U (U = 1.7 eV on Mn)", "starting_structure": "a measured one from the Crystallography Open Database"}, "values": {"magnetic_order": "ferromagnetic", "kind_of_order_is_decided_in_this_method": false, "net_moment_μB_per_formula_unit": 4.0, "magnetisation_T": 0.22, "site_moments_μB": {"Mn": 3.38, "O2": 0.03, "O7": 0.04}, "list_of_orders": [{"order": "spins opposed in all of the Mn–Mn pairs at 5.17 Å, none at 5.88 Å and all at 6.67 Å", "energy_meV_per_magnetic_atom": -0.6}, {"order": "spins opposed in none of the Mn–Mn pairs at 5.17 Å, none at 5.88 Å and all at 6.67 Å", "energy_meV_per_magnetic_atom": -0.5}, {"order": "spins opposed in all of the Mn–Mn pairs at 5.17 Å, none at 5.88 Å and none at 6.67 Å", "energy_meV_per_magnetic_atom": 0.0}, {"order": "parallel spins", "energy_meV_per_magnetic_atom": 0}]}, "ground_state": {"method": "r²SCAN+U", "program": "dft", "energy_above_hull_meV_per_atom": 0}, "notes_on_the_results": {"notes": ["By their coarse meshes of k-points, the list's energies can be several meV off.", "The magnetic order is undecided, since the lowest states are too close to rank with confidence. One of them has opposed spins and no net moment, and the values are for another.", "No state is clearly lower than this one, of those found from 13 collinear starts. The list's distances and energies, per Mn, are from rougher runs with fewer k-points, on the structure relaxed from parallel spins. With the full k-points, and relaxed only where that promised a gain, the best other state lies 0.6 meV per Mn lower. That is so slight that parallel spins are shown by convention. The gap depends on the order: in r²SCAN+U and on the same k-points, another state, with opposed spins and no net moment, has a gap that is 0.26 eV wider. In the rougher runs, an opposed order at +2.0 meV per Mn has a gap in r²SCAN+U that is 0.41 eV wider than parallel spins'. The list leaves out further states, from +0.7 up.", "The electrons with a U may settle in several states, and this is the lowest that a search found in this cell."]}}